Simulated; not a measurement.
{"film": "amorphous In–Ga–Zn oxide (In:Ga:Zn = 5:1:6)", "defect": "one added F", "series": "Added F atoms in amorphous In–Ga–Zn oxide (In:Ga:Zn = 5:1:6), from site to site", "method": "Plane-wave PAW DFT in our DFT code, at the one k-point (¼, ¼, ¼) and at the film's own fixed lattice. r²SCAN found the structures, with the middle of a smooth cutoff at 330 eV in the searches and then at 540 eV. HSE06, DD-PBE0 and HISS are single points at those structures, at 510 eV. DD-PBE0 has 1/ε∞ = 0.256 of exact exchange, by the film's calculated ε∞, and HISS is a double range-separated hybrid. An even number of electrons was relaxed without spin, and then tested for a lower magnetic state in r²SCAN, but not in the hybrids. \"HSE06, relaxed\" is no single point, but has each structure converged again in HSE06. At each charge DFT relaxed starting structures about the site. Where a first round of those gave a form of the wanted sort, with an even number of electrons, a learned potential proposed more. The lowest form of that sort was taken, which needn't be the lowest in the cell. Where hops were searched, it then settled, step by step, into any lower minimum that it reaches with its charge kept, either over less than 0.2 eV or, if that minimum is no hop away, by a way no higher than its lowest hop. The film wasn't annealed about it. Only the ion F⁻ was searched, between the film's atoms or in the place of an O that it pushes out. The first starts lay within about 3.5 Å of the chosen O, and were followed wherever they relaxed to. A formation energy has the Fermi level at the same method's conduction edge, counts F from ½F₂ at rest, and has Kumagai and Oba's correction for a charge's images. The edges are from a 2×2×2 mesh through Γ. Electrons that spread over more than a quarter of the atoms are the band's, and give no value. Atoms' charges and spins, lengths and harmonic wavenumbers are r²SCAN's, the last with all but the defect's own atoms held. A free energy adds the ideal gases, those atoms' modes and an O₂'s spin states, less the chosen O's three modes for each O of the film that those atoms include or replace, and no other change in the film's vibrations or edges. To see whether the glass itself had relaxed, each of r²SCAN's forms was undone and relaxed, which can miss a gain. A form one hop away wasn't, and may include one. It's the end of a hop that was recorded, and others may end lower. In, Ga and Zn count as bonded to O, F or N within 2.65, 2.35 and 2.5 Å, and to Cl within 0.35 more. Two anions are bonded within 2.1 Å, or 2.3 with Cl. A metal's count of O leaves out an added O₂. Its bond to O is broken or made if it passes that length by 0.15 Å on both sides. Coordinates are in Å from the middle of the defect's anions, or from the O that has most of a lone hole, as are a form's distances to the chosen site and to other forms. The film's change leaves out any atom that is added or taken out, with its bonds.", "film's_making": "The film is modelled by 7 cubic, periodic and stoichiometric cells of 162 atoms, with no surface and no hydrogen of their own. A learned potential cooled each from a melt, at 10 K/ps from 1,900 to 700 K, at no pressure. 1 more of this film's cells was dropped for beginning to crystallise. r²SCAN relaxed the cells to zero pressure, though a cube keeps a shear stress of about 1 GPa, and aged them: it put a vacancy (neutral, and +2) or a proton at each O, or a hydride beside each metal atom, relaxed, undid that and relaxed again, and kept any form that was over 0.04 eV lower with no O–O or metal–metal bond. A wider search can still find lower ones. A sputtered or ALD film isn't made so, and its structure may differ.", "known_errors": "At 30 sites of ten such defects in three compositions, r²SCAN's search was repeated with up to twice the starts and other random shakes. Of their 55 forms, 51 kept their energy within 0.05 eV. The other four differed by 0.3 to 0.5 eV (20 to 35% of r²SCAN's mean gap), two each way, so a search can miss a lower form. In cells four times as large, relaxed again in r²SCAN at the lower cutoff and with no new search, 55 formation energies moved by 0.13 eV, and 39 levels by 0.12 (root mean squares; both about 9% of that gap). Those of charged added O, of two holes and of two trapped electrons moved by up to 0.5. At the same structures, 16 r²SCAN levels differed in VASP by 0.04 eV, and 47 formation energies by 0.08 (root mean squares; 3 and 6% of that gap).", "lab_check": "No energy or level of this defect in an amorphous film was compared with a measurement, so those and their trends with composition are unchecked. In crystals, the enthalpies of making ZnF₂ and GaF₃ from their metals' oxides and F₂, with O₂ given off, were compared with measured ones, at 298 K and with r²SCAN's harmonic modes. HSE06's were 2.5% off (0.05 eV for each F; a root mean square), within our bar of 0.2 eV, r²SCAN's and DD-PBE0's 3%, and HISS's 6%. HSE06's gap of amorphous InGaZnO₄ is 21% under measured ones, and DD-PBE0's and HISS's are 8 to 9% over.", "cell": {"atoms": "In30 Ga6 Zn36 O90", "side_Å": 12.75, "film's_density_g/cm³": 6.14}, "site": "cell 6, site 130, an O that was chosen at random, apart from its cell's others", "cell's_gap_eV": {"r²SCAN": 1.11, "HSE06": 2.22, "DD-PBE0": 2.97, "HISS": 3.1, "HSE06, relaxed": 2.29}, "calculated_static_permittivity_in_the_correction": 13.6, "charges": [{"charge": "−1", "starting_structures": "45", "it_is": "a fluoride ion", "its_anions": [{"atom": "F", "its_metals_(and_how_many_O_each_has)": "Zn at 2.06 Å (4 O), Zn at 2.10 Å (4 O)", "Bader_charge_e": -0.81}], "from_the_chosen_site_Å": 2.44, "film's_change": {"furthest_move": "Zn by 0.38 Å", "bonds_made": "1 Zn–O"}, "atoms_within_3.5_Å_xyz": "F 0.00 0.00 0.00; Zn -0.70 0.72 -1.80; Zn -0.87 -1.42 1.28; Zn 0.78 0.75 2.33; O 0.82 -1.19 2.32; O -2.44 0.80 -0.94; O 2.46 -1.23 -0.82; O -0.70 2.06 1.89; O -0.14 -1.06 -2.76; O -0.45 -2.93 0.17; O 2.24 1.54 1.27; O 2.14 1.35 -1.67; O -0.55 2.79 -1.10; Zn 1.67 -0.38 -2.53; In 1.33 2.76 -0.21; Zn 3.08 0.46 -0.13; In 2.21 -2.14 1.03; Zn -0.13 -2.75 -1.76; O -2.67 -0.87 1.77; Zn -2.20 0.93 2.52", "its_own_atoms'_wavenumbers_cm⁻¹": [326, 221, 189], "formation_energy_eV": {"r²SCAN": -2.86, "HSE06": -2.79, "DD-PBE0": -3.14, "HISS": -3.37, "HSE06, relaxed": -2.82}, "of_which_the_images'_correction_in_r²SCAN_eV": 0.1, "to_add_for_a_free_energy_eV": {"against": "1 bar of F₂", "100 °C": 0.31, "250 °C": 0.43}}], "note_on_the_runs": "A run of rough relaxations has up to four, with the time of all and the steps of the longest.", "run_times": ["rough r²SCAN relaxations of a search, in our DFT code, 13 runs (162 to 163 atoms): 80 to 1,140 s each on 4 vCPUs (AMD EPYC, Intel Xeon).", "relaxations with a learned potential, and not DFT (163 atoms): 5 s on one shared H100.", "r²SCAN relaxation and single point, in our DFT code, 2 runs (162 to 163 atoms): 205 to 447 s each on 8 vCPUs (AMD EPYC, Intel Xeon).", "single points in HSE06, DD-PBE0, HISS, with the search for lower states, in our DFT code (163 atoms): 70 s on one H100.", "HSE06 relaxation and single point, in our DFT code (163 atoms): 22 s on one H100.", "r²SCAN force constants by finite differences, in our DFT code, 2 runs (162 to 163 atoms): 194 to 358 s each on 8 vCPUs (AMD EPYC, Intel Xeon).", "the molecule F₂ in each method, with its modes, in our DFT code (2 atoms): 209 s on 8 vCPUs (AMD EPYC 9755).", "rough r²SCAN relaxations of a search, in our DFT code (162 atoms): 48 s on 8 vCPUs (AMD EPYC).", "single points in HSE06, DD-PBE0, HISS, with the search for lower states, in our DFT code (162 atoms): 60 s on one H200.", "HSE06 relaxation and single point, in our DFT code (162 atoms): 27 s on one H200.", "single points in r²SCAN, HSE06, DD-PBE0, HISS, with the search for lower states, in our DFT code (162 atoms): 116 s on one H200.", "single points in HSE06, with the search for lower states, in our DFT code (162 atoms): 39 s on one H200."]}